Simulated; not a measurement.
{"formula": "C8H4Cl2N2", "space_group": "C2/c", "property": "effective masses", "method": {"name": "r²SCAN+rVV10 without spin–orbit coupling or phonons, as the bare bands' conductivity masses, averaged over each edge's carriers at 300 K", "program": "The DFT code and BoltzTraP2 26.3.1", "known_error": "We have no test on crystals of molecules or on bands as narrow as its electrons', whose masses depend strongly on the functional, and whose real carriers often hop as small polarons."}, "notes": ["A carrier's mass is the harmonic mean over directions.", "The distance to the next band is the least at one k-point, among the states within 0.1 eV of the edge.", "Coordinates of k are in the reciprocal axes of the conventional cell.", "The remaining notes are on the crystal's structure and ground state.", "In a crystal of molecules, the gap in r²SCAN+rVV10 was typically 35 to 45% narrower than by G₀W₀ in our tests."], "values": {"electron_mass_mₑ": 4.3, "electron_masses_by_direction_mₑ": {"at 9° from the normal to the ab plane": 2.8, "at 9° from a": 3.2, "along b": 40}, "electron_density_of_states_mass_mₑ": 5.3, "effective_density_of_conduction_states_at_300_K_per_cm3": 3e+20, "conduction_bottom_at": "zone-boundary point k = (0.5, 0.5, 0)", "distance_to_the_next_conduction_band_eV": 0.03, "hole_mass_mₑ": 2.9, "hole_masses_by_direction_mₑ": {"at 11° from a": 2.0, "at 11° from the normal to the ab plane": 3.4, "along b": 4.4}, "hole_density_of_states_mass_mₑ": 3.5, "effective_density_of_valence_states_at_300_K_per_cm3": 1.6e+20, "valence_top_at": "zone-boundary point k = (0, 1, 0)", "distance_to_the_next_valence_band_eV": 0.0}, "structure": {"cell": {"a": 3.77, "b": 18.777, "c": 10.671, "beta": 94.8}, "sites": [["C", "8f", 0.1029, 0.0111, 0.3092], ["C", "8f", 0.1023, 0.1102, 0.8093], ["C", "8f", 0.1033, 0.1386, 0.3082], ["C", "8f", 0.2053, 0.076, 0.3673], ["H", "8f", 0.1319, 0.4254, 0.544], ["H", "8f", 0.1853, 0.189, 0.3511], ["N", "8f", 0.2015, 0.0516, 0.8654], ["Cl", "8f", 0.2281, 0.1898, 0.8828]], "relaxed_in": "r²SCAN+rVV10", "starting_structure": "a measured one from the Crystallography Open Database"}, "ground_state": {"method": "r²SCAN+rVV10", "program": "dft", "energy_above_hull_meV_per_atom": 291, "magnetic_order": "none"}, "run_times": {"this_property": ["r²SCAN+rVV10 single point with band energies, 5 runs (32 atoms, 24 k-points): from 10 s (bands at 62 k-points) to 22 s (bands at 320 k-points) on 16 vCPUs (AMD EPYC), summing to 85 s.", "r²SCAN+rVV10 single point with band energies (32 atoms, 24 k-points, bands at 1 k-point): 12 s on 4 vCPUs (AMD EPYC).", "BoltzTraP2, band interpolation and Boltzmann transport (32 atoms, 7 bands, 578 irreducible k-points): 5 s on 4 vCPUs (AMD EPYC).", "Together these used 24 vCPU-minutes."]}}